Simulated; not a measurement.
{"formula": "BiNbO4", "space_group": "I4_1/a", "property": "refractive index and optical absorption", "method": {"name": "r²SCAN with spin–orbit coupling, by independent particles, with the shift that would give HSE06's gap without the coupling, and without excitons, local fields or phonons", "program": "dft", "known_error": "In our tests it missed 15 measured gaps of compounds of Tl, Pb or Bi by 0.4 eV on average, mostly too low, and eight refractive indices were 4% too high."}, "notes": ["Each transition is smeared by 0.1 eV, which limits how well an onset is placed.", "The onsets share the error of HSE06's gap. In our tests on 35 oxides of early transition metals to which it gave over 4 eV, HSE06's gap was always wider than the measured one, mostly an edge of absorption, by 1.0 eV on average.", "The remaining notes are on the crystal's structure and ground state.", "With spin–orbit coupling a gap in r²SCAN is usually too narrow, so it needn't be nearer the real one than the gap without."], "caution": "The crystal's structure or ground state is in some doubt; see the notes after the results.", "values": {"refractive_index_at_long_wavelengths": 2.4, "electronic_permittivity": 5.77, "refractive_index_at_589_nm": 2.51, "refractive_index_at_589_nm_by_polarisation": {"across c": 2.55, "along c": 2.41}, "birefringence_at_long_wavelengths": 0.113, "birefringence_at_589_nm": 0.141, "abbe_number": 18, "onset_of_direct_absorption_at_1_per_μm_eV": 3.94, "onset_above_band_gap_eV": 0.2, "onset_of_direct_absorption_at_10_per_μm_eV": 3.94, "direct_absorption_at_589_nm_per_μm": 0, "efficiency_of_an_ideal_solar_cell_0.5_μm_thick_by_direct_absorption_percent": 0.0}, "structure": {"origin_choice": 2, "cell": {"a": 5.322, "c": 11.342}, "sites": [["Bi", "4a", 0, 0.25, 0.125], ["Nb", "4b", 0, 0.25, 0.625], ["O", "16f", 0.1703, 0.0058, 0.7129]], "relaxed_in": "r²SCAN", "starting_structure": "a calculated one from the Open Quantum Materials Database"}, "ground_state": {"method": "r²SCAN", "program": "dft", "energy_above_hull_meV_per_atom": 25, "magnetic_order": "none"}, "notes_on_the_results": {"notes": ["Every transition is moved up by 0.80 eV, which without the coupling would make the least direct gap 4.25 eV, as in HSE06. The coupling narrows r²SCAN's least direct gap by 0.31 eV, to 3.14 eV, which the shift makes 3.94 eV. It narrows r²SCAN's band gap by 0.28 eV, and the same change turns the 4.03 eV in HSE06 into 3.74 eV.", "All polarisations reach 1 per μm together, at 3.94 eV.", "Up to 11 eV, the mean ε₂, smoothed, has peaks of 4.8 at 4.3 eV, 7.7 at 5.8 eV, 7.3 at 6.8 eV and 7.4 at 8.6 eV.", "Without the coupling, by the same functional and shift, absorption would reach 1 per μm at 4.25 eV, which is 0.22 eV above its band gap of 4.03 eV; the spread between polarisations would be 0.30 eV; the index at 589 nm would be 2.44; the Abbe number would be 21.5; a film's efficiency would be 0.0%.", "The remaining notes are on the crystal's structure and ground state.", "The crystal lies 25 meV per atom above another structure of this formula, a measured one (COD 1532718) in space group Pnna.", "Without spin–orbit coupling, a wide gap in r²SCAN of an oxide of Bi is typically within about 10% of the measured edge of absorption."]}, "run_times": {"this_property": ["r²SCAN single point (12 atoms, 75 k-points): 8 s on 4 vCPUs (AMD EPYC).", "HSE06 single point with band energies (12 atoms, 32 k-points, bands at 6 k-points): 15 s on 16 vCPUs (AMD EPYC).", "r²SCAN+SOC single point with band energies (12 atoms, 75 k-points, with a search for the band edges over many further k-points): 12 s on 16 vCPUs (AMD EPYC).", "r²SCAN+SOC single point with independent-particle optics (12 atoms, 5×5×5 k-mesh, 20×20×20 k-mesh for the optics, 92 empty bands): 20 min on 32 vCPUs (AMD EPYC).", "r²SCAN single point with independent-particle optics (12 atoms, 5×5×5 k-mesh, 20×20×20 k-mesh for the optics, 46 empty bands): 2.7 min on 16 vCPUs (AMD EPYC).", "r²SCAN single point with independent-particle optics (12 atoms, 128 k-points, 46 empty bands): 2.2 min on 4 vCPUs (AMD EPYC).", "Together these used 12 vCPU-hours."]}}